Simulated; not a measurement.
{"formula": "Cu2ZnSiSe3S", "space_group": "Cm", "property": "Seebeck coefficient against doping and temperature", "of": {"carriers": "electrons"}, "method": {"name": "Boltzmann equation at a constant relaxation time, on r²SCAN's bands with spin–orbit coupling", "program": "The DFT code and BoltzTraP2 26.3.1", "known_error": "In our tests on 18 doped crystals with gaps under 1 eV in r²SCAN, it missed 76 measured coefficients by 24 μV/K in the median, and nine in ten by under 100."}, "notes": ["BoltzTraP2 interpolated the bands from 428 k-points that symmetry leaves distinct, and misses further points near the edges by about 1 meV.", "Each mass is that of one parabolic band with as many electrons and the same conductivity or Seebeck coefficient.", "The values without an axis are for grains of all orientations side by side. In so low a symmetry the axes are the conductivity's principal ones, which are found anew at each doping and temperature.", "While one sign of carrier conducts, the coefficient depends on how the relaxation time changes with energy, and not on its length. The second set of values has scattering in proportion to the density of states, which in doped crystals missed measurements by more, nearly always falling short, and sometimes had the wrong sign.", "Doping only moves the Fermi level in the static crystal's bands, which is crude at 10²¹ per cm³. Phonon drag and polarons are left out, and whether the crystal can be so doped or so heated isn't calculated.", "The remaining notes are on the crystal's structure and ground state.", "r²SCAN puts Cu's and Ag's filled d levels too high, so such a compound's gap is typically 0.6 to 1.1 eV too narrow, and can close."], "caution": "Some of these results are doubtful; see the notes after them.", "structure": {"cell": {"a": 7.674, "b": 7.729, "c": 6.656, "beta": 124.82}, "sites": [["Cu", "4b", 0, 0.235, 0], ["Zn", "2a", 0.4854, 0, 0.4802], ["Si", "2a", 0.9984, 0, 0.4817], ["Se", "2a", 0.6321, 0, 0.2303], ["Se", "4b", 0.1197, 0.2372, 0.736], ["S", "2a", 0.1079, 0, 0.2447]], "relaxed_in": "r²SCAN", "starting_structure": "a calculated one from the Open Quantum Materials Database"}, "values": {"net_doping_per_cm3": [1e+18, 1e+19, 1e+20, 1e+21], "seebeck_coefficient_microvolt_per_K": {"300 K": [-262, -100, -45, null], "600 K": [-358, -177, -92, null], "900 K": [-432, -251, -140, null]}, "seebeck_coefficient_with_scattering_by_density_of_states_microvolt_per_K": {"300 K": [-209, -60, 29, null], "600 K": [-294, -115, 13, null], "900 K": [-348, -160, -12, null]}, "seebeck_coefficient_by_axis_microvolt_per_K": {"best conducting": {"300 K": [-261, -100, -47, null], "600 K": [-357, -176, -96, null], "900 K": [-436, -256, -149, null]}, "second": {"300 K": [-262, -101, -46, null], "600 K": [-359, -179, -92, null], "900 K": [-432, -250, -141, null]}, "third": {"300 K": [-262, -100, -42, null], "600 K": [-357, -177, -85, null], "900 K": [-428, -246, -128, null]}}, "conductivity_over_relaxation_time_1e18_per_ohm_m_s": {"300 K": [0.16, 1.5, 10, null], "600 K": [0.15, 1.4, 9.7, null], "900 K": [0.13, 1.2, 9.0, null]}, "conductivity_over_relaxation_time_by_axis_1e18_per_ohm_m_s": {"best conducting": {"300 K": [0.17, 1.6, 11, null], "600 K": [0.15, 1.4, 11, null], "900 K": [0.14, 1.3, 10, null]}, "second": {"300 K": [0.17, 1.6, 10, null], "600 K": [0.15, 1.4, 10, null], "900 K": [0.13, 1.3, 9.4, null]}, "third": {"300 K": [0.14, 1.3, 8.9, null], "600 K": [0.13, 1.2, 8.4, null], "900 K": [0.11, 1.1, 7.7, null]}}, "undoped_seebeck_coefficient_microvolt_per_K": {"600 K": -564, "900 K": -386}, "undoped_seebeck_coefficient_with_scattering_by_density_of_states_microvolt_per_K": {"600 K": -826, "900 K": -537}, "undoped_seebeck_coefficient_by_axis_microvolt_per_K": {"best conducting": {"600 K": -503, "900 K": -351}, "second": {"600 K": -636, "900 K": -415}, "third": {"600 K": -557, "900 K": -394}}, "undoped_conductivity_over_relaxation_time_1e18_per_ohm_m_s": {"600 K": 0.0003, "900 K": 0.015}, "undoped_conductivity_over_relaxation_time_by_axis_1e18_per_ohm_m_s": {"best conducting": {"600 K": 0.00033, "900 K": 0.017}, "second": {"600 K": 0.0003, "900 K": 0.016}, "third": {"600 K": 0.00027, "900 K": 0.013}}, "undoped_carriers_of_each_sign_per_cm3": {"600 K": 1700000000000000.0, "900 K": 1e+17}, "fermi_level_above_the_conduction_band_bottom_eV": {"300 K": [-0.01, 0.09, 0.35, null], "600 K": [-0.08, 0.06, 0.32, null], "900 K": [-0.18, 0.01, 0.28, null]}, "conductivity_mass_in_electron_masses": {"300 K": [0.17, 0.19, 0.28, null], "600 K": [0.19, 0.21, 0.29, null], "900 K": [0.22, 0.23, 0.31, null]}, "seebeck_mass_in_electron_masses": {"300 K": [0.16, 0.17, 0.33, null], "600 K": [0.17, 0.18, 0.35, null], "900 K": [0.21, 0.23, 0.4, null]}, "highest_power_factor_over_relaxation_time_1e10_W_per_m_K2_s": {"300 K": 4.1, "600 K": 15, "900 K": 32}, "doping_at_that_power_factor_per_cm3": {"300 K": 3e+20, "600 K": 4e+20, "900 K": 4e+20}, "seebeck_coefficient_at_that_power_factor_microvolt_per_K": {"300 K": -40, "600 K": -76, "900 K": -105}, "with_a_coefficient_of_at_least_100_microvolt_per_K": {"highest_power_factor_over_relaxation_time_1e10_W_per_m_K2_s": {"300 K": 1.6, "600 K": 5.4}, "doping_at_that_power_factor_per_cm3": {"300 K": 5e+18, "600 K": 5e+19}, "seebeck_coefficient_at_that_power_factor_microvolt_per_K": {"300 K": -136, "600 K": -101}}, "gap_of_these_bands_eV": 0.99}, "ground_state": {"method": "r²SCAN", "program": "dft", "energy_above_hull_meV_per_atom": 10, "magnetic_order": "none"}, "notes_on_the_results": {"notes": ["The bands have a gap of 0.99 eV, against a gap of 1.01 eV without spin–orbit coupling.", "Within 0.3 eV of their bottom, the conduction bands have minima at Γ (one valley).", "The undoped values hang on the gap, and the coefficient above all on the assumption that electrons and holes have the same relaxation time. At 600 K they hold only for a perfect crystal, since a real one's defects can outnumber so few carriers. At 600 K the coefficient can be tens of μV/K off, since the sums count no state over 18 kT from the Fermi level. At 300 K the gap is too wide for the sums to give them.", "A null Seebeck coefficient at one doping is where the Fermi level would lie over 0.5 eV beyond the gap, which wasn't calculated.", "The highest power factor is sought among the dopings of 10¹⁷ to 10²¹ per cm³ that give the coefficient the carriers' own sign, and leave the Fermi level within 0.5 eV of the gap. At 300, 600 and 900 K it is still rising at one of those limits. At 300 and 600 K its coefficient is under 100 μV/K in size, so the carriers' own conduction of heat would leave a poor thermoelectric."]}, "run_times": {"this_property": ["r²SCAN+SOC single point with band energies, 4 runs (8 atoms, 60 k-points): from 19 s (bands at 13 k-points) to 66 s (bands at 262 k-points) on 16 vCPUs (AMD EPYC), summing to 2.7 min.", "BoltzTraP2, band interpolation and Boltzmann transport (8 atoms, 12 bands, 428 irreducible k-points): 28 s on 4 vCPUs (AMD EPYC).", "BoltzTraP2, band interpolation and search for valleys (8 atoms, 12 bands, 428 irreducible k-points): 21 s on 4 vCPUs (AMD EPYC).", "Together these used 46 vCPU-minutes."]}}